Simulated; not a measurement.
{"formula": "LaAlO3", "space_group": "R-3c", "property": "a dopant's or impurity's charge states, levels and formation energy", "of": {"defect": "Si on Al's site"}, "series": ["Guests on Al's site in LaAlO3 (R-3c)", "Si on Al's site in different crystals"], "results": {"r²SCAN": {"method": {"name": "r²SCAN supercell at one k-point, searched from several starting structures in PBEsol, corrected for its size, and set against HSE06's band edges, with the energies of the states that are stable or nearly so from a larger supercell of 200 atoms", "program": "VASP 6.6.1 for the supercells and the alignment of the band edges, and our DFT code for the host's permittivities, gap in HSE06 and competing phases, with our own scripts for the search, the relaxations and the size correction", "known_error": "As it's run here, 16 levels of single donors were 0.12 eV from measured ones on average, or 39% of their mean depth. It gave no value for 4 more, which may be the harder ones. The tests of the method as it's run here weren't blind: the calculation, and our rules for which values count, were refined after results on those cases had been seen, though nothing was fitted to them. With earlier builds and no larger supercell, a blind test missed our pass mark on 20 donors, whose depths were 0.15 eV from measured ones on average (75% of the mean depth). Formation energies were checked only for 8 interstitial 3d metals in Si, and were 0.43 eV (16%) from measured ones on average, and mostly too low.", "formation_energies": "They are VASP's, all lowered by 0.11 eV, which is our DFT code's difference from it on single points at a charge of +1, each with its own elements. That is because VASP's PAW files here are lighter."}, "values": {"host_band_gap_in_HSE06_eV": 5.32, "stable_charges": [1, 0], "further_charges_may_be_stable": true, "transition_levels": [{"charges": "+1/0", "rests_on": "a hydrogen-like model with r²SCAN's band mass", "above_valence_band_eV": 5.3, "below_conduction_band_eV": 0.01, "kind": "shallow donor"}], "formation_energy_with_fermi_level_at_valence_band_top_eV": {"+1": -3.08, "0": 2.22}, "formation_energy_with_fermi_level_in_mid_gap_eV": -0.42, "growth_for_these_energies": {"favours_the_defect": "most", "chemical_potentials_from_elements_at_0_K_eV": {"Si": 0.0, "Al": -1.27}, "in_equilibrium_with": ["elemental Si", "solid La₂Si₂O₇ from the Materials Project", "solid La₂SiO₅ from the Materials Project"]}}, "bader_charges": {"method": "Bader's partition of r²SCAN's density in our DFT code, on VASP's structures and spins, in units of e. They are usually much smaller than formal charges.", "by_the_cell's_charge": {"+1": {"guest": 3.32, "atom_that_it_replaces": 2.6, "nearest_neighbours": [{"element": "O", "count": 6, "mean_charge": -1.59, "in_the_perfect_crystal": -1.58}]}}}, "second_code": {"method": "Our DFT code repeated the stable states in r²SCAN as single points on VASP's structures and spins, with its own PAW files and its own energies of the elements. It then searched each for a lower electronic state, with the spin free and the atoms held. The structures, the band edges, any change in a larger supercell and any hydrogen-like estimate are taken from the first calculation, so those aren't checked.", "formation_energy_from_the_elements_in_mid_gap": {"VASP_eV": 0.96, "dft_eV": 0.85, "difference_as_percent": -11.7}, "search_by_charge": {"+1": "It found no state more than 0.05 eV lower."}}}, "HSE06": {"method": {"name": "HSE06 supercell at one k-point, with the atoms relaxed from where r²SCAN left them after a search in PBEsol, and corrected for its size, with r²SCAN's changes of energy in a larger supercell of 200 atoms", "program": "Our DFT code, after the semilocal runs in VASP 6.6.1, with our own scripts for the search, the relaxations and the size correction", "known_error": "As it's run here, 19 levels of single donors were 0.10 eV from measured ones on average, or 32% of their mean depth. It gave no value for 1 more, which may be the harder ones. The tests of the method as it's run here weren't blind: the calculation, and our rules for which values count, were refined after results on those cases had been seen, though nothing was fitted to them. With an earlier build of VASP, no larger supercell and the atoms held, a blind test missed our pass mark on 20 donors, whose depths were 0.13 eV from measured ones on average (59% of the mean depth)."}, "values": {"host_band_gap_eV": 5.48, "stable_charges": [1, 0], "further_charges_may_be_stable": true, "transition_levels": [{"charges": "+1/0", "rests_on": "a hydrogen-like model with r²SCAN's band mass", "above_valence_band_eV": 5.46, "below_conduction_band_eV": 0.01, "kind": "shallow donor"}]}}, "DD-RSH-CAM": {"method": {"name": "DD-RSH-CAM supercell at one k-point, with the atoms relaxed from where r²SCAN left them after a search in PBEsol, and corrected for its size, with r²SCAN's changes of energy in a larger supercell of 200 atoms", "program": "Our DFT code, after the semilocal runs in VASP 6.6.1, with our own scripts for the search, the relaxations and the size correction", "known_error": "As it's run here, 20 levels of single donors were 0.15 eV from measured ones on average, or 50% of their mean depth, and mostly too deep. The tests of the method as it's run here weren't blind: the calculation, and our rules for which values count, were refined after results on those cases had been seen, though nothing was fitted to them. With an earlier build of VASP, no larger supercell and the atoms held, a blind test missed our pass mark on 17 donors, whose depths were 0.19 eV from measured ones on average (79% of the mean depth)."}, "values": {"host_band_gap_eV": 6.42, "stable_charges": [1, 0], "further_charges_may_be_stable": true, "transition_levels": [{"charges": "+1/0", "rests_on": "a hydrogen-like model with r²SCAN's band mass", "above_valence_band_eV": 6.4, "below_conduction_band_eV": 0.01, "kind": "shallow donor"}]}}}, "agreement": "The functionals r²SCAN, HSE06 and DD-RSH-CAM agree that this defect can turn positive (a donor level), and that it is stable at a charge of +1 and 0. A level counts here however deep it is, and needn't dope the crystal. Further charges may be stable in each. The one level that can be compared is (+1/0): r²SCAN, HSE06 and DD-RSH-CAM make it shallow by the same hydrogen-like model, and differ by under 1% of the gap. These results aren't independent: the hybrids start from r²SCAN's structures and spins, or from each other's, and try no other charge, and r²SCAN takes HSE06's band edges.", "formation_energy_from_the_elements_in_mid_gap": {"about": "The guest comes from its element at 0 K, and any atom that it replaces returns to its own, so no compound limits their chemical potentials. The Fermi level is in the middle of HSE06's gap, and each method has its own lowest charge there. The elements have r²SCAN's structures and magnetic orders in each method, but for weak moments and moves worth under 0.05 eV, and any change that r²SCAN found in a larger supercell is added in each. Unless it's noted otherwise, the r²SCAN and rev-vdW-DF2 values are VASP's, shifted by our DFT code's difference from it on single points in r²SCAN. The HSE06 value comes from the same code and supercells as its levels, with no dispersion forces. The rev-vdW-DF2 value comes from single points in VASP on r²SCAN's structures and spins, at each charge within 0.5 eV of the lowest in r²SCAN. HSE06's and rev-vdW-DF2's formation energies haven't been checked against measurements.", "r²SCAN": {"program": "VASP, shifted towards our DFT code", "charge": 1, "energy_eV": 0.85}, "HSE06": {"program": "our DFT code", "charge": 1, "energy_eV": 0.82, "by_charge_with_fermi_level_at_valence_band_top_eV": {"+1": -1.91}}, "rev-vdW-DF2": {"program": "VASP, shifted towards our DFT code", "charge": 1, "energy_eV": 0.82}, "agreement": {"on_the_sign": "they agree", "spread_eV": 0.03, "spread_as_percent_of_the_mean_size": 4}}, "explaining_quantities": {"about": "These are for the first supercell, and the charges that came out stable, except those whose energy is only an estimate. Each functional relaxes from the last one's structure, and stops once it's predicted to gain under 8 meV more (16 in r²SCAN, after its first step), so distances may be a few hundredths of an Å off its own minimum, or still the last one's. One k-point can split bonds that should be equal, by as much as 6% for a soft centre in a narrow gap, and so a splitting of that size doesn't show a real distortion. A guest's move off its site may be false too. Orbitals are Kohn–Sham ones at the supercell's one k-point, which misses the band edges, and count from that functional's own valence-band top with no correction for the cell's charge, so they aren't transition levels. The nearest atoms needn't all be bonded.", "host_band_edges_on_r²SCAN's_structure_with_the_mean_potentials_aligned": {"r²SCAN": {"valence_band_top_eV": 0.0, "conduction_band_bottom_eV": 4.39}, "HSE06": {"valence_band_top_eV": -0.78, "conduction_band_bottom_eV": 4.54}}, "host_static_permittivity_in_r²SCAN_principal_values": [26.1, 26.1, 29.2], "r²SCAN": {"moments_and_shares": "within VASP's atomic spheres", "nearest_atoms_of_the_replaced_atom_Å": {"O": [1.9, 1.9, 1.9, 1.9, 1.9, 1.9]}, "by_charge": {"+1": {"nearest_atoms_Å": {"O": [1.81, 1.81, 1.81, 1.81, 1.82, 1.82]}, "guest_off_its_site_Å": 0.0, "largest_move_of_a_host_atom_Å": 0.09, "the_cell's_moment_μB": 0, "highest_filled_orbital": {"eV": -0.1, "percent_on_the_guest": 0}, "lowest_empty_orbital": {"eV": 4.71, "percent_on_the_guest": 0}}}}, "HSE06": {"moments_and_shares": "Hirshfeld's and Voronoi's, in our DFT code", "nearest_atoms_of_the_replaced_atom_Å": {"O": [1.9, 1.9, 1.91, 1.91, 1.91, 1.91]}, "by_charge": {"+1": {"nearest_atoms_Å": {"O": [1.81, 1.81, 1.81, 1.81, 1.81, 1.81]}, "guest_off_its_site_Å": 0.0, "largest_move_of_a_host_atom_Å": 0.1, "the_cell's_moment_μB": 0, "highest_filled_orbital": {"eV": -0.1, "percent_on_the_guest": 0}, "lowest_empty_orbital": {"eV": 5.87, "percent_on_the_guest": 0}}}}, "DD-RSH-CAM": {"moments_and_shares": "Hirshfeld's and Voronoi's, in our DFT code", "nearest_atoms_of_the_replaced_atom_Å": {"O": [1.9, 1.9, 1.9, 1.9, 1.91, 1.91]}, "by_charge": {"+1": {"nearest_atoms_Å": {"O": [1.8, 1.8, 1.8, 1.8, 1.81, 1.81]}, "guest_off_its_site_Å": 0.0, "largest_move_of_a_host_atom_Å": 0.1, "the_cell's_moment_μB": 0, "highest_filled_orbital": {"eV": -0.11, "percent_on_the_guest": 0}, "lowest_empty_orbital": {"eV": 6.89, "percent_on_the_guest": 0}}}}}, "structure": {"host": {"relaxed_in": "r²SCAN", "relaxed_by": "our DFT code", "cell": {"a": 5.369, "c": 13.111}, "sites": [["La", "6a", 0, 0, 0.25], ["Al", "6b", 0, 0, 0], ["O", "18e", 0.47, 0, 0.25]], "starting_structure": "a measured one from the Crystallography Open Database"}, "defect_in_r²SCAN": {"supercell_vectors_Å": [[-5.369, 3.1, 8.74], [-5.369, -3.1, -8.74], [0.0, -6.199, 8.74]], "the_16_nearest_atoms_from_the_guest_by_charge_Å": {"+1": [["O", 1.34, 0.62, -1.05], ["O", -1.21, 0.86, -1.04], ["O", -1.34, -0.62, 1.05], ["O", 1.21, -0.85, 1.04], ["O", -0.14, -1.48, -1.04], ["O", 0.14, 1.48, 1.04], ["La", 0.0, 0.0, -3.3], ["La", 0.0, 0.0, 3.3], ["La", -2.7, -1.56, -1.1], ["La", -2.7, 1.56, 1.1], ["La", 0.0, 3.12, -1.1], ["La", 2.7, -1.56, -1.1], ["La", 2.7, 1.56, 1.1], ["La", 0.0, -3.12, 1.1], ["Al", 0.0, 3.1, 2.19], ["Al", -2.69, 1.55, -2.19]]}}}, "notes": {"on all the methods": ["Charges from +1 to −1 were calculated, in a supercell of 80 atoms whose images lie 10.7 Å apart. There, at one mean-value k-point, away from Γ, VASP relaxed 13 defect structures with PBEsol, and then, with r²SCAN, the best at each charge that the defect held. A relaxation stops, often at its first step in the second functional, once it is predicted to gain under 4 meV more in the first or 8 meV in the second (16 after its first step), and that gain is counted. One that runs out of steps may have up to 50 meV left. The size correction (after Kumagai and Oba) uses a static permittivity of 26 to 29 by axis. Of the structures in PBEsol, 4 began from random distortions, at a charge of +1. Where PBEsol left other forms near the best there, the lowest few were relaxed in r²SCAN too. That stage found no clearly lower state that is counted.", "Much of the conduction-band bottom lies on La, whose 4f levels r²SCAN misplaces, so the defect's levels are less sure than usual. At a charge of −1 the extra electrons spread widely from each of the search's usual starting structures that settled in PBEsol, whose conduction band lies too low. So three distorted starting structures were relaxed again at a k-point where that band lies 0.26 eV higher. None gave a settled structure with those electrons localised in the gap. A DX centre isn't ruled out.", "Only the nearest neighbours are listed, so longer bonds may be left out.", "Every value leaves out spin–orbit coupling, which in r²SCAN hardly changes the host's gap.", "The host was relaxed with its symmetry kept. On a coarser k-mesh that both codes took, VASP's gap with the supercell's PAW files differs from our DFT code's in HSE06 by +0.005 eV (+0.1%), and in DD-RSH-CAM by +0.012 eV (+0.2%).", "DD-RSH-CAM's share of exact exchange comes from the electronic permittivity in r²SCAN, and wasn't made self-consistent. Fitted to the screening in the random-phase approximation on r²SCAN's bands, its inverse range is 1.53 Å⁻¹.", "The search can still miss a lower structure. In 91 settled defects of a random sample, twelve further random starting structures at each charge that they held lowered the least energy at some Fermi level by over 0.1 eV in 11, in r²SCAN's first supercell. The median of those falls was 0.4 eV (17% of the gap), and the largest 1.9 eV. Counting unstable charges too, 27 of 424 states fell by over 0.1 eV. This record's values include no such further random structures.", "To scale any error here, 0.1 eV is 1.9% of this crystal's gap in HSE06. The tests and other runs of ours that the methods' notes cite mostly used earlier builds of the programs."], "on r²SCAN": ["Aligned by the mean electrostatic potential, HSE06's valence-band top lies 0.78 eV below r²SCAN's, and its conduction-band bottom 0.14 eV above r²SCAN's, whose gap is 4.39 eV with the supercell's settings. Unless it is said below, a deep level stays put while those edges move, so its depth changes by that edge's shift.", "With r²SCAN, VASP also relaxed the states that are stable or nearly so in a larger supercell, of 200 atoms whose images lie 14.2 Å apart, and corrected them likewise. That changed their energies by −0.01 eV at +1. The results include those changes, while the structures are the first cell's. Any other charge takes the change of the nearest one that was repeated. Counting from the valence-band top, the first cell alone gave (+1/0) shallow, about 0.014 eV from the conduction-band bottom by a hydrogen-like model.", "The level (+1/0) is shallow: no deeper state of its electron was found by a search that began in PBEsol, and a hydrogen-like model with a calculated band mass of 0.75 free-electron masses binds it by roughly 0.014 eV.", "At a charge of +1, it has 6 O at 1.81 Å, where Al had 6 O at 1.90 Å.", "O₂ is taken as no richer than at 1000 K and 1 bar, and all else is at 0 K. With the Fermi level less than 3.08 eV above the valence-band top its energy is below zero, so it would form until it had pushed the Fermi level back.", "HSE06 often makes so wide a gap too narrow, by a few tenths of an eV or, in the widest, by over 2 eV, so levels may lie further from one edge or both than is given, and one just inside the true gap may be missed. The edges' error also passes into the formation energies of charged states, and of those with a shallow or localised carrier.", "The chemical potentials rest on energies at 0 K in r²SCAN, by our DFT code, of the elements, the host and any competing phases, each relaxed within its symmetry and searched for lower magnetic states in small cells. Those phases were picked from lists of known and predicted crystals by earlier calculations and learned potentials' estimates, so one may have been missed. Unmeasured cells that seem to be only the host with a little of the guest weren't counted."], "on HSE06": ["Our DFT code then relaxed the perfect cell and two of the defect's structures in HSE06, on the same lattice. The perfect cell's atoms moved by up to 0.03 Å, which gained 0.03 eV, and the defect's structures were given the same moves beforehand. The valence-band top and the gap of 5.48 eV are HSE06's by our DFT code for the crystal's own cell, whose atoms were relaxed likewise, but on a k-mesh and with its symmetry kept. That widened the gap by 0.16 eV.", "At each structure's end our DFT code searched for a lower electronic state, with the net spin free. The atoms were held in that search, so it can miss a state that is lower only once they have moved. For the states that count it found none more than 0.03 eV lower.", "With r²SCAN, VASP also relaxed the states that are stable or nearly so in a larger supercell, of 200 atoms whose images lie 14.2 Å apart, and corrected them likewise. That changed their energies by −0.01 eV at +1. HSE06 wasn't run in that cell, and its energies at those charges are given the same changes. Any other charge takes the change of the nearest one that was repeated.", "As the Fermi level rises through the gap, the defect's charge goes from +1 to 0. (+1/0) is shallow: no deeper state of its electron was found, and a hydrogen-like model with a calculated band mass of 0.75 free-electron masses binds it by roughly 0.014 eV. No negative state was found to be stable in the gap.", "Counting from the valence-band top, the study from r²SCAN's energies, in HSE06's gap of 5.32 eV on r²SCAN's structure, has (+1/0) shallow, about 0.014 eV from the conduction-band bottom by a hydrogen-like model.", "At a charge of +1, it has 6 O at 1.81 Å, where Al had 6 O at 1.91 Å.", "In HSE06 some of the charge is in a band at a charge of 0, so that state is left out.", "The defect's own relaxation in HSE06 gained 0.01 eV at +1.", "These further numbers aren't settled. A state at a charge of 0 isn't counted, since some of the charge is in a band. If it is counted, then by HSE06's own states, at +1 and 0, (+1/0) lies 0.03 eV below the conduction-band bottom. The energy of so spread an electron depends on the cell. At its one k-point, the perfect crystal's lowest empty level lies 0.41 eV above the conduction-band bottom, and the electron gains up to 0.15 eV by exchange with itself.", "A shallow level's depth isn't the hybrid's own, since the model takes the mass and permittivity that the study in r²SCAN used. HSE06 often makes so wide a gap too narrow, by a few tenths of an eV or, in the widest, by over 2 eV, so levels may lie further from one edge or both than is given, and one just inside the true gap may be missed."], "on DD-RSH-CAM": ["Our DFT code then relaxed the perfect cell and two of the defect's structures in DD-RSH-CAM, on the same lattice. The perfect cell's atoms moved by up to 0.02 Å, which gained 0.02 eV, and the defect's structures were given the same moves beforehand. The valence-band top and the gap of 6.42 eV are DD-RSH-CAM's by our DFT code for the crystal's own cell, whose atoms were relaxed likewise, but on a k-mesh and with its symmetry kept. That widened the gap by 0.10 eV. DD-RSH-CAM's share of exact exchange falls from 100% at short range to 23% at long range, which is the inverse of the crystal's electronic permittivity, and is half way between at 0.3 Å.", "At each structure's end our DFT code searched for a lower electronic state, with the net spin free. The atoms were held in that search, so it can miss a state that is lower only once they have moved. For the states that count it found none more than 0.03 eV lower.", "With r²SCAN, VASP also relaxed the states that are stable or nearly so in a larger supercell, of 200 atoms whose images lie 14.2 Å apart, and corrected them likewise. That changed their energies by −0.01 eV at +1. DD-RSH-CAM wasn't run in that cell, and its energies at those charges are given the same changes. Any other charge takes the change of the nearest one that was repeated.", "As the Fermi level rises through the gap, the defect's charge goes from +1 to 0. (+1/0) is shallow: no deeper state of its electron was found, and a hydrogen-like model with a calculated band mass of 0.75 free-electron masses binds it by roughly 0.014 eV. No negative state was found to be stable in the gap.", "Counting from the valence-band top, the study from r²SCAN's energies, in HSE06's gap of 5.3 eV, has (+1/0) shallow, about 0.014 eV from the conduction-band bottom by a hydrogen-like model.", "At a charge of +1, it has 6 O at 1.80 Å, where Al had 6 O at 1.90 Å.", "In DD-RSH-CAM some of the charge is in a band at a charge of 0, so that state is left out.", "The defect's own relaxation in DD-RSH-CAM gained 0.02 eV at +1.", "These further numbers aren't settled. A state at a charge of 0 isn't counted, since some of the charge is in a band. If it is counted, then by DD-RSH-CAM's own states, at +1 and 0, (+1/0) lies 0.23 eV below the conduction-band bottom. The energy of so spread an electron depends on the cell. At its one k-point, the perfect crystal's lowest empty level lies 0.48 eV above the conduction-band bottom, and the electron gains up to 0.42 eV by exchange with itself.", "A shallow level's depth isn't the hybrid's own, since the model takes the mass and permittivity that the study in r²SCAN used. In our tests on oxides of Zn, Cd or main-group metals, DD-RSH-CAM's gap was usually wider than the measured one, in nine of them by 0.7 eV on average. So this gap may be too wide, and levels may lie nearer one edge or both than is given."]}, "run_times": ["HSE06 single point, with a search for lower states, in our DFT code (80 atoms): 240 s on 8 vCPUs (AMD EPYC).", "HSE06 relaxation, with a search for lower states, in our DFT code, 3 runs (80 atoms): 300 to 1,425 s each on 8 vCPUs (AMD EPYC, Intel Xeon).", "HSE06 band edges of the host in our DFT code (10 atoms): 9 s on 16 vCPUs (AMD EPYC).", "HSE06 relaxation of the host's own cell in our DFT code (10 atoms): 35 s on 8 vCPUs (Intel Xeon).", "HSE06 band edges of the host in our DFT code (10 atoms): 36 s on 8 vCPUs (Intel Xeon).", "DD-RSH-CAM single point, with a search for lower states, in our DFT code (80 atoms): 349 s on 8 vCPUs (AMD EPYC).", "DD-RSH-CAM relaxation, with a search for lower states, in our DFT code, 3 runs (80 atoms): 354 to 1,939 s each on 8 vCPUs (AMD EPYC, Intel Xeon).", "DD-RSH-CAM band edges of the host in our DFT code (10 atoms): 19 s on 16 vCPUs (AMD EPYC).", "DD-RSH-CAM relaxation of the host's own cell in our DFT code (10 atoms): 54 s on 8 vCPUs (Intel Xeon).", "DD-RSH-CAM band edges of the host in our DFT code (10 atoms): 38 s on 8 vCPUs (AMD EPYC).", "HSE06 single point of a reference in our DFT code, 2 runs (1 to 2 atoms): 11 s each on 8 vCPUs (AMD EPYC).", "r²SCAN single point, with a search for lower states, in our DFT code, 2 runs (80 atoms): 42 to 73 s each on 8 vCPUs (AMD EPYC).", "r²SCAN single point of a reference in our DFT code, 2 runs (1 to 2 atoms): 3 s each on 8 vCPUs (AMD EPYC)."]}